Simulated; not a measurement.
{"title": "On GaF₃(01-12) at its fivefold site, one Ga atom takes 3 H in exchange for the surface's halide", "sort": "ligand exchange", "process": "A model of a step in thermal atomic layer etching. Materials and reagents are varied systematically, so this pair needn't be a known or workable etch.", "surface": "GaF₃(01-12) at its fivefold site. The reacting atom is one of the top Ga atoms, chosen for its low coordination. It starts with 5 F as neighbours, of which no F is terminal.", "notation": "Each energy is that of its equation's right side less the left, so it's negative where energy is released. What isn't in square brackets is a gas.", "series": [{"series": "On fluorides and fluorinated surfaces, a metal atom takes 3 H in exchange for the surface's halide", "what_changes": "the surface", "here": "GaF₃(01-12) at its fivefold site"}, {"series": "On surfaces of GaF₃, a metal atom takes 3 H in exchange for the surface's halide", "what_changes": "the face or the site", "here": "GaF₃(01-12) at its fivefold site"}, {"series": "On the fivefold site of the (01-12) face of a trifluoride of corner-sharing octahedra, a metal atom takes 3 H in exchange for the surface's halide", "what_changes": "the compound", "here": "GaF₃"}, {"series": "On GaF₃(01-12) at its fivefold site, one Ga atom takes 3 of an anionic ligand in exchange for the surface's halide", "what_changes": "the ligand", "here": "H"}, {"series": "On GaF₃(01-12) at its fivefold site, one Ga atom takes one H after another", "what_changes": "their number", "here": 3}, {"series": "On fluorides and fluorinated surfaces, a metal atom takes as many H as its valence", "what_changes": "the surface", "here": "GaF₃(01-12) at its fivefold site"}], "method": {"slab": "The slab was cut from the crystal, at r²SCAN+rVV10's lattice, as a stoichiometric and nonpolar one whose ending the learned potential PET-MAD chose. Both its sides were relaxed in r²SCAN+rVV10 before its lowest atoms were held. For this record DFT relaxed all but the 56 held atoms of the slab's 192 (Ga₄₈F₁₄₄), in a periodic cell of 14.21 by 14.21 Å at 86° (2.01 nm²) that is 30 Å high.", "dft": "Plane-wave PAW DFT in our DFT code, with a cutoff of 570 eV (around which the plane waves fade out), the Γ point alone, Gaussian smearing of 0.02 eV and a dipole correction. Each gas is one molecule in a box, at the same cutoff. Structures were converged on r²SCAN+rVV10's own forces, to 0.03 eV/Å unless a doubt says otherwise, by our optimiser, in which a learned potential only chooses the next point. Each energy is then a single point with a search for lower electronic states, magnetic ones included. The values in HSE06-D3(BJ), rev-vdW-DF2, RPBE and ωB97M-V are such single points on r²SCAN+rVV10's structures, and not those methods' own minima or saddles. RPBE has no dispersion term, so can put a state that dispersion binds, as it does a large adsorbed molecule, far too high.", "search": "Each changed surface was searched with the potential PET-MAD-S 1.6, learned from r²SCAN without spin, with D3(BJ) added, in 432 to 480 relaxations from random starts, short hot dynamics, ligands placed anew and hops of anions. Only forms in which every ligand is whole and bonded to the reacting atom, and no other metal atom has moved by over 1.6 Å, were counted. Those counts include a deeper search, from new starts and with more moves of anions, for the surface with 2 H on its Ga atom and 2 F fewer, the surface with 3 H on its Ga atom and 3 F fewer and the surface without its Ga atom and 3 F. The vacancy was also searched without the limit on moves. More starts were then made from these states' forms and their relatives' (with other ligands, or more or fewer, on this slab or a like one), and most were first relaxed and ranked with a second learned potential. Such a start led DFT to the given form of [the surface without its Ga atom and 3 F, with its other metal atoms free to change sites]. This record's counts and times leave out that ranking, and the starts that weren't kept. Molecules' shapes and spins were searched with the learned potential OrbMol-v2. DFT relaxed the lowest one or few of each, and its own lowest is given. A lower form may exist.", "crystal": "The bulk crystal is GaF₃ in the space group R-3c, relaxed in r²SCAN+rVV10, with a 5×5×5 mesh of k-points."}, "known_errors": ["This sort missed our check against the temperatures at which chlorosilanes and TiCl₄ begin to etch fluoride powders, which tests only an order. Over 17 cases, the energy of an atom's whole removal from one flat face in r²SCAN+rVV10 put 28 of 38 like pairs (74%) in the measured order, where the mark was 75% and chance gives 50%. Those cases rest on seven slabs, and no other ligand or sort of surface was tested.", "A search with twice the effort and another seed led DFT to a form of one of the changed surfaces over 0.1 eV lower in 11 of 46 repeated cases (by up to 1.33 eV). Those repeats were made without any deeper search. On halides, slabs with 1.5 to 2.1 times the atoms changed 12 cases' energies by 0.076 eV on average (2.1% of their mean size), and by at most 0.22. VASP, on the same structures and where it found the same total moments, changed 26 cases' energies by 0.035 eV on average (1.3% of their mean size), and by at most 0.18. A finer k-mesh changed 24 cases' energies by 0.007 eV on average (0.2% of their mean size), and by at most 0.08.", "With two or more ligands on the atom, one search alone can miss a far lower form. ", "Molecules and crystals passed our check of the changes between like cases, against measured or tabulated enthalpies, which include the vibrations that these energies lack. r²SCAN+rVV10's mean errors, with their shares of the enthalpies' mean size, were 0.17 eV (5%) for 19 sublimations of halides, 0.10 eV (9%) for 13 gaseous dimers and adducts, 0.31 eV (33%) for 9 gas reactions that each exchange two to four F for Cl (half of it from InF₃ alone) and 0.33 eV (35%) for 4 reactions that form gaseous acetylacetonates. In the first two groups its values mostly lie above the enthalpies. On r²SCAN+rVV10's structures the four shares were 4, 8, 50 and 52% in HSE06-D3(BJ); 11, 10, 39 and 46% in rev-vdW-DF2; 43, 42, 41 and 53% in RPBE; 4, 5, 35 and 24% in ωB97M-V.", "Energies are electronic ones, extrapolated to no smearing, with no zero-point, thermal or entropy terms and no spin–orbit coupling. They hold for this slab and coverage, and the slab's size wasn't varied for this case.", "These are differences between minima. No barrier was calculated, nor any decomposition of the ligands, and each gas is the one written molecule, though some would condense or form larger ones."], "values": [{"quantity": "energy to take up the last ligand from its acid", "definition": "[the surface with 2 H on its Ga atom and 2 F fewer] + H₂ → [the surface with 3 H on its Ga atom and 3 F fewer] + HF", "eV": {"r²SCAN+rVV10": 1.4, "HSE06-D3(BJ)": 1.12, "rev-vdW-DF2": 1.13, "RPBE": 0.83, "ωB97M-V": 1.34}, "agreement": "The 4 methods with dispersion agree on the sign, and span 0.28 eV, or 20% of r²SCAN+rVV10's value. RPBE, without dispersion, has the same sign as r²SCAN+rVV10."}, {"quantity": "energy for the atom to leave with its ligands", "definition": "[the surface with 3 H on its Ga atom and 3 F fewer] → [the surface without its Ga atom and 3 F] + GaH₃", "eV": {"r²SCAN+rVV10": 2.53, "HSE06-D3(BJ)": 2.31, "rev-vdW-DF2": 2.15, "RPBE": 1.17, "ωB97M-V": 2.27}, "agreement": "The 4 methods with dispersion agree on the sign, and span 0.38 eV, or 15% of r²SCAN+rVV10's value. RPBE, without dispersion, has the same sign as r²SCAN+rVV10."}, {"quantity": "energy for the atom to leave as its plain halide", "definition": "[the starting surface] → [the surface without its Ga atom and 3 F] + GaF₃", "eV": {"r²SCAN+rVV10": 4.76, "HSE06-D3(BJ)": 4.23, "rev-vdW-DF2": 3.73, "RPBE": 2.28, "ωB97M-V": 4.55}, "agreement": "The 4 methods with dispersion agree on the sign, and span 1.03 eV, or 22% of r²SCAN+rVV10's value. RPBE, without dispersion, has the same sign as r²SCAN+rVV10."}, {"quantity": "energy of the whole removal from this site", "definition": "[the starting surface] + 3 H₂ → [the surface without its Ga atom and 3 F] + GaH₃ + 3 HF", "eV": {"r²SCAN+rVV10": 6.71, "HSE06-D3(BJ)": 5.75, "rev-vdW-DF2": 5.58, "RPBE": 3.93, "ωB97M-V": 6.2}, "agreement": "The 4 methods with dispersion agree on the sign, and span 1.13 eV, or 17% of r²SCAN+rVV10's value. RPBE, without dispersion, has the same sign as r²SCAN+rVV10."}, {"quantity": "energy of the vacancy's healing", "definition": "[the surface without its Ga atom and 3 F] → [the surface without its Ga atom and 3 F, with its other metal atoms free to change sites]", "eV": {"r²SCAN+rVV10": -1.06, "HSE06-D3(BJ)": -1.05, "rev-vdW-DF2": -1.06, "RPBE": -1.36, "ωB97M-V": -1.1}, "agreement": "The 4 methods with dispersion agree on the sign, and span 0.05 eV, or 5% of r²SCAN+rVV10's value. RPBE, without dispersion, has the same sign as r²SCAN+rVV10."}, {"quantity": "energy of the whole removal from the bulk crystal", "definition": "[one Ga atom's share of the bulk crystal] + 3 H₂ → GaH₃ + 3 HF", "eV": {"r²SCAN+rVV10": 4.88, "HSE06-D3(BJ)": 4.05, "rev-vdW-DF2": 4.06, "RPBE": 2.79, "ωB97M-V": 4.4}, "agreement": "The 4 methods with dispersion agree on the sign, and span 0.83 eV, or 17% of r²SCAN+rVV10's value. RPBE, without dispersion, has the same sign as r²SCAN+rVV10."}, {"quantity": "dimerisation energy of the product", "definition": "2 GaH₃ → (GaH₃)₂", "eV": {"r²SCAN+rVV10": -1.36, "HSE06-D3(BJ)": -1.25, "rev-vdW-DF2": -1.16, "RPBE": -0.95, "ωB97M-V": -1.11}, "agreement": "The 4 methods with dispersion agree on the sign, and span 0.25 eV, or 18% of r²SCAN+rVV10's value. RPBE, without dispersion, has the same sign as r²SCAN+rVV10."}, {"quantity": "energy to take up the last ligand from another reagent", "definition": "[the surface with 2 H on its Ga atom and 2 F fewer] + SiH₄ → [the surface with 3 H on its Ga atom and 3 F fewer] + SiH₃F", "eV": {"r²SCAN+rVV10": 0.24, "HSE06-D3(BJ)": 0.12, "rev-vdW-DF2": 0.03, "RPBE": -0.14, "ωB97M-V": 0.24}, "agreement": "The 4 methods with dispersion agree on the sign, and span 0.21 eV, or 88% of r²SCAN+rVV10's value. RPBE, without dispersion, has the opposite sign to r²SCAN+rVV10."}, {"quantity": "energy of the whole removal from this site by that reagent", "definition": "[the starting surface] + 3 SiH₄ → [the surface without its Ga atom and 3 F] + GaH₃ + 3 SiH₃F", "eV": {"r²SCAN+rVV10": 3.24, "HSE06-D3(BJ)": 2.75, "rev-vdW-DF2": 2.28, "RPBE": 1.01, "ωB97M-V": 2.89}, "agreement": "The 4 methods with dispersion agree on the sign, and span 0.96 eV, or 30% of r²SCAN+rVV10's value. RPBE, without dispersion, has the same sign as r²SCAN+rVV10."}], "notes": ["In the search for the surface with 2 H on its Ga atom and 2 F fewer, the learned potential met a form 2.92 eV below its own lowest, in which a ligand broke up or bonded to another atom than a metal's, and which DFT didn't calculate. That form was passed over, so the state may be metastable.", "In the search for the surface with 3 H on its Ga atom and 3 F fewer, the learned potential met a form 3.15 eV below its own lowest, in which a ligand broke up or bonded to another atom than a metal's, and which DFT didn't calculate. That form was passed over, so the state may be metastable.", "The energies of leaving and removal are to the vacancy at the atom's own site. Adding the energy of healing gives them once its neighbours have moved."], "states": {"about": "All of these are r²SCAN+rVV10's, unless a key names another method. An atom's number is its place in the cell, and a bonded neighbour is any atom within about 1.3 times the sum of the covalent radii. A slab's gap and edges are those of the whole thin slab at its k-points, surface states and underside included, so they aren't the material's own. Where a molecule has no bound empty level, its LUMO is a state of its box. The dipole is the whole cell's, and is positive where its positive end is on top. Numbers differ from state to state. Positions are those of the reacting atom, its ligands and their bonded neighbours, or of the atoms around a vacancy, with the vacuum along +z.", "each": [{"state": "the starting surface", "formula": "Ga₄₈F₁₄₄", "bonded_neighbours_Å": {"Ga44": "F173 1.83, F96 1.84, F172 1.84, F171 1.85, F175 1.85"}, "bonds_that_tie_it_to_the_surface_Å": {"Ga44": [1.83, 1.84, 1.84, 1.85, 1.85]}, "bader_charges_e": {"Ga44": 2.23}, "gap_eV": {"r²SCAN+rVV10": 4.49, "HSE06-D3(BJ)": 6.03}, "band_edges_from_the_vacuum_eV": {"r²SCAN+rVV10": {"highest_filled": -10.25, "lowest_empty": -5.76}, "HSE06-D3(BJ)": {"highest_filled": -11.43, "lowest_empty": -5.4}}, "dipole_e_Å": 0.0, "positions_Å": "Ga44 1.17 7.77 14.68; F96 -0.48 7.32 15.37; F171 2.97 8.10 14.45; F172 1.01 9.45 15.44; F173 0.60 8.18 12.99; F175 1.55 5.98 14.48"}, {"state": "the surface with 2 H on its Ga atom and 2 F fewer", "formula": "Ga₄₈H₂F₁₄₂", "other_starts_relaxed_by_dft_lie_higher_by_eV": [0.0, 0.06, 0.13], "bonded_neighbours_Å": {"Ga44": "H191 1.53, H192 1.91, F171 1.92, F170 1.94, F172 1.95, F174 2.11"}, "bonds_that_tie_it_to_the_surface_Å": {"Ga44": [1.92, 1.94, 1.95, 2.11]}, "ligands'_bonds_to_metal_atoms_Å": ["H: H191–Ga44 1.53", "H: H192–Ga15 1.60, H192–Ga44 1.91"], "rise_from_its_starting_place_Å": 0.39, "bader_charges_e": {"Ga44": 1.8, "H191": -0.3, "H192": -0.43, "sum over the ligands": -0.73}, "gap_eV": {"r²SCAN+rVV10": 3.38, "HSE06-D3(BJ)": 4.39}, "dipole_e_Å": 0.34}, {"state": "the surface with 3 H on its Ga atom and 3 F fewer", "formula": "Ga₄₈H₃F₁₄₁", "other_starts_relaxed_by_dft_lie_higher_by_eV": [0.12, 0.12], "bonded_neighbours_Å": {"Ga44": "H192 1.53, H191 1.76, H190 1.91, F170 1.94, F171 1.94, F173 2.15"}, "bonds_that_tie_it_to_the_surface_Å": {"Ga44": [1.94, 1.94, 2.15]}, "ligands'_bonds_to_metal_atoms_Å": ["H: H190–Ga15 1.60, H190–Ga44 1.91", "H: H191–Ga44 1.76, H191–Ga48 1.64", "H: H192–Ga44 1.53"], "rise_from_its_starting_place_Å": 0.38, "bader_charges_e": {"Ga44": 1.67, "H190": -0.43, "H191": -0.45, "H192": -0.28, "sum over the ligands": -1.16}, "gap_eV": {"r²SCAN+rVV10": 3.4, "HSE06-D3(BJ)": 4.39}, "band_edges_from_the_vacuum_eV": {"r²SCAN+rVV10": {"highest_filled": -8.87, "lowest_empty": -5.47}, "HSE06-D3(BJ)": {"highest_filled": -9.49, "lowest_empty": -5.1}}, "dipole_e_Å": 0.37, "positions_Å": "Ga15 -2.19 7.79 15.16; Ga44 1.23 7.88 15.06; Ga48 1.40 11.18 15.10; F170 3.03 8.08 14.37; F171 0.72 8.03 13.19; F173 1.42 5.80 14.55; H190 -0.63 7.44 15.21; H191 0.95 9.61 15.19; H192 1.47 7.49 16.53"}, {"state": "H₂", "formula": "H₂", "bonded_neighbours_Å": {"H1": "H2 0.74"}, "bader_charges_e": {"H1": 0.0, "H2": 0.0}}, {"state": "HF", "formula": "HF", "bonded_neighbours_Å": {"H1": "F2 0.92"}, "bader_charges_e": {"H1": 0.72, "F2": -0.72}}, {"state": "the surface without its Ga atom and 3 F", "formula": "Ga₄₇F₁₄₁", "other_starts_relaxed_by_dft_lie_higher_by_eV": [0.08, 0.1, 0.12, 0.19], "bonded_neighbours_Å": {"F170": "Ga40 1.77", "F172": "Ga44 1.72", "F95": "Ga15 1.73", "Ga47": "F180 1.72, F158 1.84, F173 1.89, F166 1.92, F76 1.93", "Ga44": "F172 1.72, F168 1.85, F169 1.89, F98 1.91, F171 1.92", "Ga45": "F179 1.72, F140 1.83, F127 1.86, F148 1.94, F167 1.97", "Ga31": "F174 1.86, F138 1.87, F141 1.90, F139 1.91, F137 1.92, F140 1.94"}, "gap_eV": {"r²SCAN+rVV10": 4.33, "HSE06-D3(BJ)": 5.87}, "dipole_e_Å": 0.64, "positions_Å": "Ga31 8.52 7.81 14.83; Ga44 1.09 4.17 14.93; Ga45 5.00 7.67 15.12; Ga47 1.45 11.27 14.92; F95 12.64 7.85 16.36; F170 0.66 8.26 12.97; F172 1.39 5.84 15.25"}, {"state": "GaH₃", "formula": "GaH₃", "bonded_neighbours_Å": {"Ga1": "H3 1.55, H2 1.55, H4 1.55"}, "bader_charges_e": {"Ga1": 1.14, "H2": -0.38, "H3": -0.38, "H4": -0.38}, "homo_lumo_gap_eV": {"r²SCAN+rVV10": 5.38, "HSE06-D3(BJ)": 6.02}, "positions_Å": "Ga1 8.04 7.76 8.16; H2 8.12 7.05 6.79; H3 7.01 7.30 9.22; H4 8.99 8.95 8.47"}, {"state": "GaF₃", "formula": "GaF₃", "bonded_neighbours_Å": {"Ga1": "F4 1.72, F2 1.72, F3 1.72"}, "bader_charges_e": {"Ga1": 2.07, "F4": -0.69}}, {"state": "the surface without its Ga atom and 3 F, with its other metal atoms free to change sites", "formula": "Ga₄₇F₁₄₁", "other_starts_relaxed_by_dft_lie_higher_by_eV": [0.74, 0.94, 0.95, 1.15, 1.26], "bonded_neighbours_Å": {"F172": "Ga45 1.95, Ga44 1.96", "Ga45": "F95 1.85, F170 1.86, F169 1.90, F172 1.95, F97 1.98, F96 1.99", "F169": "Ga45 1.90, Ga47 1.97", "F170": "Ga45 1.86, Ga40 1.89", "F95": "Ga45 1.85, Ga15 1.92", "Ga15": "F174 1.71, F179 1.89, F99 1.90, F177 1.91, F95 1.92", "Ga31": "F139 1.72, F138 1.84, F137 1.90, F166 1.91, F127 2.01", "Ga16": "F102 1.85, F101 1.87, F100 1.89, F177 1.90, F99 1.91, F98 1.93"}, "gap_eV": {"r²SCAN+rVV10": 4.44, "HSE06-D3(BJ)": 5.98}, "dipole_e_Å": 0.3}, {"state": "(GaH₃)₂", "formula": "Ga₂H₆", "bonded_neighbours_Å": {"Ga1": "H4 1.53, H3 1.53, H7 1.73, H2 1.73", "Ga5": "H8 1.53, H6 1.53, H7 1.73, H2 1.73"}, "bader_charges_e": {"Ga1": 1.14, "Ga5": 1.14, "H8": -0.35}}, {"state": "SiH₄", "formula": "SiH₄", "bonded_neighbours_Å": {"Si1": "H2 1.48, H4 1.48, H3 1.48, H5 1.48"}, "bader_charges_e": {"Si1": 2.77, "H5": -0.69}}, {"state": "SiH₃F", "formula": "SiH₃F", "bonded_neighbours_Å": {"Si1": "H3 1.48, H2 1.48, H4 1.48, F5 1.60"}, "bader_charges_e": {"Si1": 2.96, "H4": -0.7, "F5": -0.87}}]}, "run_times": ["r²SCAN+rVV10 relaxation in our DFT code, with the learned potential PET-MAD choosing the steps, 20 runs (188 to 192 atoms): 59 to 362 s each on 16 vCPUs (AMD EPYC, AMD EPYC 9755).", "r²SCAN+rVV10 single point in our DFT code, with a search for lower electronic states, 20 runs (188 to 192 atoms): 98 to 393 s each on 16 vCPUs (AMD EPYC, AMD EPYC 9755, Intel Xeon).", "search for low forms with the learned potential PET-MAD and D3(BJ), 9 runs (188 to 192 atoms): 2,524 to 5,317 s each on 16 vCPUs (AMD EPYC, Intel Xeon).", "search for low forms with the learned potential PET-MAD and D3(BJ) (192 atoms): 2,441 s on 32 vCPUs (Intel Xeon).", "rev-vdW-DF2 single point in our DFT code, with a search for lower electronic states, 5 runs (188 to 192 atoms): 71 to 220 s each on 16 vCPUs (AMD EPYC, AMD EPYC 9755, Intel Xeon).", "RPBE single point in our DFT code, with a search for lower electronic states, 5 runs (188 to 192 atoms): 50 to 176 s each on 16 vCPUs (AMD EPYC, AMD EPYC 9755, Intel Xeon).", "HSE06-D3(BJ) single point in our DFT code, with a search for lower electronic states, 2 runs (188 to 192 atoms): 20 to 21 s each on one H200.", "ωB97M-V single point in our DFT code, with a search for lower electronic states (192 atoms): 58 s on one H200.", "HSE06-D3(BJ) single point in our DFT code, with a search for lower electronic states, 3 runs (188 to 192 atoms): 21 to 31 s each on one H100.", "ωB97M-V single point in our DFT code, with a search for lower electronic states, 4 runs (188 to 192 atoms): 59 to 64 s each on one H100.", "search for a molecule's low forms with the learned potential OrbMol-v2, 7 runs (2 to 7 atoms): 10 to 20 s each on 8 vCPUs (AMD EPYC, Intel Xeon).", "r²SCAN+rVV10 relaxation of a molecule in our DFT code, with the learned potential OrbMol-v2 choosing the steps, 7 runs (2 to 8 atoms): 10 to 37 s each on 16 vCPUs (AMD EPYC, Intel Xeon).", "r²SCAN+rVV10 single point of a molecule in our DFT code, with a search for lower electronic states, 7 runs (2 to 8 atoms): 29 to 86 s each on 8 vCPUs (AMD EPYC).", "rev-vdW-DF2 single point of a molecule in our DFT code, with a search for lower electronic states, 7 runs (2 to 8 atoms): 16 to 39 s each on 8 vCPUs (AMD EPYC, Intel Xeon).", "RPBE single point of a molecule in our DFT code, with a search for lower electronic states, 7 runs (2 to 8 atoms): 8 to 18 s each on 8 vCPUs (AMD EPYC, Intel Xeon).", "HSE06-D3(BJ) single point of a molecule in our DFT code, with a search for lower electronic states, 7 runs (2 to 8 atoms): 19 to 53 s each on 8 vCPUs (AMD EPYC, Intel Xeon).", "ωB97M-V single point of a molecule in our DFT code, with a search for lower electronic states, 7 runs (2 to 8 atoms): 61 to 215 s each on 8 vCPUs (AMD EPYC).", "r²SCAN+rVV10 single point of the bulk crystal in our DFT code, with a search for lower electronic states (8 atoms): 5 s on 16 vCPUs (AMD EPYC).", "rev-vdW-DF2 single point of the bulk crystal in our DFT code, with a search for lower electronic states (8 atoms): 5 s on 16 vCPUs (AMD EPYC).", "RPBE single point of the bulk crystal in our DFT code, with a search for lower electronic states (8 atoms): 4 s on 16 vCPUs (AMD EPYC).", "HSE06-D3(BJ) single point of the bulk crystal in our DFT code, with a search for lower electronic states (8 atoms): 56 s on 16 vCPUs (AMD EPYC).", "ωB97M-V single point of the bulk crystal in our DFT code, with a search for lower electronic states (8 atoms): 18 s on one H200."]}